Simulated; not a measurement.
{"formula": "CaPt2Al3", "space_group": "C2/m", "property": "optical response and colour of a metal", "method": {"name": "r²SCAN", "program": "dft", "known_error": "In our tests on 21 metals, its reflectance near 633 nm missed the measured one by 4 percentage points in the median, but by 19 to 28 in copper, TiN and AuAl₂, and in an earlier test by 38 in VN."}, "notes": ["The spectrum is that of independent particles, without local fields or spin–orbit coupling. The free electrons' damping isn't calculated, but taken as 0.1 eV. The transitions between bands are smeared by 0.1 eV, and their lifetimes, which would smooth peaks and dips, are left out.", "A reflectance is a flat surface's at normal incidence, and the colour is that of its mirror reflection in daylight. They and ε are means over polarisations. The film is free-standing and has that mean ε, and the sunlight is AM1.5G. The sphere is far smaller than the wavelength, and a value for a range is a mean over photon energy.", "The lowest plasmon is taken as the first energy at which ε₁ rises through zero with an ε₂ under 2, or under 5 if that zero is sharp. The strongest peak of energy loss can lie far higher. Over 8 eV ε₁ often grazes zero, so the plasmon can be many eV wide, and another zero could have counted. Its energy hasn't been tested against measurement."], "values": {"unscreened_plasma_energy_of_free_electrons_eV": 4.2, "least_unscreened_plasma_energy_over_polarisations_eV": 2.76, "polarisation_of_plasmon_and_onset": "in the direction in which the crystal conducts best", "lowest_plasmon_eV": 15.31, "interband_onset_eV": null, "reflectance_percent": {"450 nm": 49, "550 nm": 69, "633 nm": 74, "650 nm": 75}, "permittivity_at_633_nm": {"ε1": -13, "ε2": 11}, "interband_ε2": {"0.5 eV": 121, "0.75 eV": 67, "1 eV": 47, "1.25 eV": 32, "1.5 eV": 21, "2 eV": 11, "3 eV": 5.6, "5 eV": 5.7}, "plasmonic_quality_−ε1/ε2_at_633_nm": 1.2, "colour_CIELAB": {"L*": 86, "a*": -2, "b*": 17, "C*": 17}, "sunlight_absorbed_by_an_opaque_piece_percent": 29, "daylight_through_a_10_nm_film_percent": 39, "width_of_hyperbolic_range_eV": 0.0, "absorption_of_a_small_sphere_in_water_um2_per_um3": {"400 to 700 nm": 31, "700 to 1350 nm": 3.3}, "mean_interband_ε2_from_800_to_2500_nm": 52}, "structure": {"cell": {"a": 16.439, "b": 4.17, "c": 10.057, "beta": 107.8}, "sites": [["Ca", "2a", 0, 0, 0], ["Ca", "4i", 0.16, 0, 0.7076], ["Pt", "4i", 0.1943, 0, 0.1318], ["Pt", "4i", 0.3616, 0, 0.5473], ["Pt", "4i", 0.4704, 0, 0.2232], ["Al", "2d", 0, 0.5, 0.5], ["Al", "4i", 0.0411, 0, 0.3522], ["Al", "4i", 0.2142, 0, 0.3952], ["Al", "4i", 0.323, 0, 0.0324], ["Al", "4i", 0.3735, 0, 0.7963]], "relaxed_in": "r²SCAN", "starting_structure": "a calculated one from the Alexandria database"}, "ground_state": {"method": "r²SCAN", "program": "dft", "energy_above_hull_meV_per_atom": 37, "magnetic_order": "none"}, "notes_on_the_results": {"notes": ["The free electrons' plasma energy is 4.20 eV (5.5 along b, 3.9 at 18° from c and 2.8 at 36° from a). The plasmon is given for light polarised in the direction in which the crystal conducts best. That polarisation's ε₁ first rises through zero at 2.94 eV, but with an ε₂ of 5.2 that is too damped to count as a plasmon. The lowest zero that is sharp, or has little loss, is the plasmon at 15.31 eV.", "Up to 8 eV, the mean ε₂ of the transitions between bands has a local peak of 8.8 at 3.8 eV. For light polarised in the direction in which the crystal conducts best, the ε₂ of the transitions between bands is already over 1 at 0.3 eV, the lowest energy that is looked at, so no onset is given. A clear window, in which it stays under 1 just above the plasmon, is looked for only where the plasmon lies under 5 eV.", "At 633 nm, by axis, ε is −17 + 11i at 32° from c, −13 + 7.2i along b and −9.8 + 16i at 50° from a. Depending on the polarisation, the reflectance runs from 65 to 79%, a contrast of 14 points.", "Between 0.5 and 5 eV, a small sphere of it in water absorbs with its most prominent peak at 2.95 eV, where its cross-section for each volume is 50 μm² per μm³ and ε is −3.3 + 4.5i for the polarisation that absorbs most. By 5 eV that cross-section has risen further, to 81. The sphere's plasmon needs ε₁ near −3.5 and a small ε₂.", "From 2.94 eV to 3.27 eV, ε₁ is negative for one polarisation and positive for another, and that is the widest of several such stretches. But to count as hyperbolic it has to be larger in size than ε₂ in both, and no such range is 0.05 eV wide. Within that stretch it comes nearest at 3.19 eV, where ε is −0.90 + 4.4i at 27° from c and 1.3 + 6.8i along b.", "The remaining notes are on the crystal's structure and ground state.", "Another structure of this formula, one built by analogy with a form of CaPd₂Al₃, in space group P6/mmm, lies 13 meV per atom below the crystal."]}, "run_times": {"this_property": ["r²SCAN single point with independent-particle optics (18 atoms, 225 k-points, 226 bands, k·p interpolation between the k-points): 87 s on 16 vCPUs (AMD EPYC)."]}}